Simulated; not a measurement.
{"formula": "AuSn4Te2Se", "space_group": "P2/m", "property": "Mössbauer parameters", "of": {"nucleus": "197Au"}, "method": {"name": "r²SCAN+rVV10", "program": "dft", "known_error": "Those of linear gold(I) were 11 to 38% too small, and those of square-planar gold(III) up to 1.9 mm/s off, most of all where the measured one is near zero."}, "notes": ["Spin–orbit coupling is left out, which can move the gradients at and beside Au, Sn and Te. In our tests it moved some heavy elements' by next to nothing, and Bi's in Bi₂Se₃ by over half.", "The line was fitted to shifts from −1.47 to +2.45 mm/s, so one outside that range may be further off."], "structure": {"cell": {"a": 7.374, "b": 4.189, "c": 7.46, "beta": 108.6}, "sites": [["Au", "1a", 0, 0, 0], ["Sn", "2m", 0.2225, 0, 0.7539], ["Sn", "2n", 0.2184, 0.5, 0.2318], ["Te", "1e", 0.5, 0.5, 0], ["Te", "1g", 0.5, 0, 0.5], ["Se", "1f", 0, 0.5, 0.5]], "relaxed_in": "r²SCAN+rVV10", "starting_structure": "a calculated one from the Alexandria database"}, "values": {"sites": {"Au": {"isomer_shift_mm_per_s": null, "quadrupole_splitting_mm_per_s": -1.11, "Vzz_1e21_V_per_m2": -10.5, "asymmetry": 0.02, "Vzz_axis": "at 40° to its shortest bond (to Sn)"}}}, "ground_state": {"method": "r²SCAN+rVV10", "program": "dft", "energy_above_hull_meV_per_atom": 52, "magnetic_order": "none"}, "notes_on_the_results": {"notes": ["The parameters are for atoms at rest. Velocities are for the γ ray of 77.3 keV. The splitting has the sign of eQVzz, for the ground level's tabulated quadrupole moment Q of +547 mb (Stone, IAEA, INDC(NDS)-0833, 2021).", "At Au the isomer shift comes out as +4.61 mm/s.", "By Löwdin's projections in the DFT code, Au's d orbitals hold 9.62 electrons, and dxy + dx²−y² − (dxz + dyz)/2 − dz² is +0.02, with z along the axis of Vzz. These counts move charge from anions to cations, so they compare only between sites with like neighbours, and to about 0.03 electron. A positive imbalance makes Vzz more positive, but uneven p orbitals, which aren't counted, often outweigh it.", "The isomer shift is against a source in Pt, from the density at the nucleus by a straight line that is fitted to the measured shifts of 12 sites. It misses those by nearly a fifth of their range, so the shift isn't given as a value."]}, "run_times": {"this_property": ["r²SCAN+rVV10 single point with electric field gradients (8 atoms, 1,760 k-points): 59 s on 16 vCPUs (Intel Xeon).", "r²SCAN+rVV10 single point with electric field gradients on a coarser k-mesh as a check (8 atoms, 896 k-points): 2.3 min on 4 vCPUs (Intel Xeon).", "r²SCAN+rVV10 single point (8 atoms, 384 k-points): 17 s on 16 vCPUs (AMD EPYC).", "Together these used 29 vCPU-minutes."]}}